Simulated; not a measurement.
{"formula": "La3YSc4O12", "space_group": "Pm", "property": "Bader charges", "method": {"name": "r²SCAN, with Bader's analysis of the density", "program": "our DFT code", "known_error": "In our tests on over 100 crystals, our DFT code's and VASP's mean charges of an element differed by 0.01 e in the median, and by about 0.3 e at most, in perchlorates, where our DFT code's match a calculation with all the electrons."}, "notes": ["A Bader charge is not an oxidation state: in a salt it's usually smaller, and in an alloy it also counts how the atoms share the space.", "Our own script averages the atoms' charges, and gives any maximum of the density on a bond between two like atoms of a non-metal or metalloid to those atoms.", "The remaining notes are on the crystal's structure and ground state.", "The gap in r²SCAN is typically 20 to 30% too narrow, by our tests."], "values": {"mean_charges_e": {"La": 2.12, "Y": 2.23, "Sc": 2.07, "O": -1.41}, "mean_basin_volumes_Å3": {"La": 17.9, "Y": 12.9, "Sc": 8.1, "O": 13.5}}, "structure": {"cell": {"a": 5.615, "b": 8.053, "c": 5.783, "beta": 90.09}, "sites": [["La", "1a", 0, 0, 0], ["La", "1a", 0.4758, 0, 0.4926], ["La", "1b", 0.4996, 0.5, 0.5888], ["Y", "1b", 0.9705, 0.5, 0.101], ["Sc", "2c", 0.4875, 0.2546, 0.0416], ["Sc", "2c", 0.9912, 0.2534, 0.5444], ["O", "1a", 0.5857, 0, 0.07], ["O", "1a", 0.8922, 0, 0.5778], ["O", "1b", 0.0897, 0.5, 0.4876], ["O", "1b", 0.3607, 0.5, 0.008], ["O", "2c", 0.1942, 0.1965, 0.2468], ["O", "2c", 0.2945, 0.2012, 0.7395], ["O", "2c", 0.6984, 0.308, 0.3333], ["O", "2c", 0.7962, 0.3144, 0.8484]], "relaxed_in": "r²SCAN", "starting_structure": "a calculated one from the Materials Project"}, "ground_state": {"method": "r²SCAN", "program": "our DFT code", "energy_above_hull_meV_per_atom": 13, "magnetic_order": "none"}, "run_times": {"this_property": ["Our DFT code, r²SCAN single point with Bader charges (20 atoms, 150 k-points): 17 s on 16 vCPUs (AMD EPYC)."]}}